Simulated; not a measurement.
{"formula": "Zn5Se4S", "space_group": "R3m", "property": "point defect", "of": {"defect": "V on Zn's site", "site": ["Zn", "3a", 0, 0, 0.1978]}, "method": {"name": "HSE06 supercell at one k-point, with the atoms held where r²SCAN left them after a search in PBEsol, and corrected for its size", "program": "VASP 6.6.1, with our DFT code for the band gap and the permittivities, and pydefect 0.10.1 for the correction", "known_error": "Twelve levels of V to Ni in five semiconductors, none an oxide or halide, lay 0.2 eV too near the valence band on average and up to 0.75."}, "notes": ["Where V has a partly filled d or f shell, its levels are less sure, since its structures and spins are r²SCAN's, and a hybrid too can misplace such a shell.", "Only the nearest neighbours are listed, so longer bonds may be left out.", "The remaining notes are on the crystal's structure and ground state.", "The gap in r²SCAN is typically 20 to 30% too narrow, by our tests."], "caution": "Some of these results are doubtful; see the notes after them.", "values": {"host_band_gap_eV": 2.45, "stable_charges": [1, 0], "transition_levels": [{"charges": "+1/0", "above_valence_band_eV": 1.27, "below_conduction_band_eV": 1.18}]}, "structure": {"cell": {"a": 3.967, "c": 48.6}, "sites": [["Zn", "3a", 0, 0, 0], ["Zn", "3a", 0, 0, 0.1978], ["Zn", "3a", 0, 0, 0.3956], ["Zn", "3a", 0, 0, 0.5988], ["Zn", "3a", 0, 0, 0.7968], ["Se", "3a", 0, 0, 0.1474], ["Se", "3a", 0, 0, 0.5484], ["Se", "3a", 0, 0, 0.7464], ["Se", "3a", 0, 0, 0.9495], ["S", "3a", 0, 0, 0.3476]], "relaxed_in": "r²SCAN", "starting_structure": "a calculated one from the Materials Project"}, "ground_state": {"method": "r²SCAN", "program": "our DFT code", "energy_above_hull_meV_per_atom": 8, "magnetic_order": "none"}, "repeats": [{"of": "the study of a defect in HSE06", "report": ["Our DFT code repeated one HSE06 run for each charge that counts, on the structure that was picked from VASP's runs, with its own PAW files. Counting from the valence-band top, it has (+1/0) at 1.30 eV (1.27 eV). VASP's values are in brackets. The gap, the step from the supercell's k-point to the true valence-band top and the permittivity weren't repeated. Our DFT code's orbitals weren't examined, so VASP's runs decide which states count.", "VASP finds no acceptor level, and the states that our DFT code repeated give none."], "run_times": {"this_calculation": ["Our DFT code, HSE06 single point, 4 runs (70 atoms, 1 k-point): from 2.0 min to 6.9 min (spin-polarised, charged cell) on 16 vCPUs (AMD EPYC), summing to 19 min.", "pydefect, finite-size charge corrections, 2 runs: 3 s each on 4 vCPUs (AMD EPYC).", "Our DFT code, r²SCAN single point with band energies (10 atoms, 100 k-points, bands at 26 k-points): 17 s on 4 vCPUs (AMD EPYC).", "Together these used 5.1 vCPU-hours."]}}], "notes_on_the_results": {"notes": ["Charges from +3 to −3 were calculated, in a supercell of 70 atoms whose images lie 10.5 Å apart. There, at one mean-value k-point, away from Γ, VASP relaxed 40 defect structures with PBEsol, and then, with r²SCAN, the best at each charge that the defect held. A relaxation stops, often at its first step in the second functional, once it is predicted to gain under 4 meV more in the first or 8 meV in the second, and that gain is counted. One that runs out of steps may have up to 50 meV left. The size correction (after Kumagai and Oba) uses a static permittivity of 9.3 to 9.4 by axis. Of three sites it is on the one that is lowest at a charge of +3, by 0.02 and 0.17 eV in PBEsol. Its other charges were started only there, and on another site its levels may differ. Of the five sites that Zn has, only three were calculated.", "VASP then ran HSE06 on three of the defect's structures and on the perfect cell, with the atoms held. Those are the states that were stable in r²SCAN or might become so, and the hybrid hasn't tested any other charge. The valence-band top is the perfect cell's highest level, moved by r²SCAN's step from its k-point to the true top, and the gap of 2.5 eV is HSE06's by our DFT code.", "As the Fermi level rises through the gap, the defect's charge goes from +1 to 0. (+1/0) lies 1.27 eV above the valence-band top and 1.18 eV below the conduction-band bottom. No negative state was found to be stable in the gap.", "Counting from the valence-band top, the study from r²SCAN's energies, in the same gap, has (+1/0) at 1.45 eV.", "At a charge of +1, with two unpaired electrons and 91% of the atoms' spin on one V, it has 4 Se at 2.46 Å, where Zn had 4 Se at 2.44 Å. At a charge of 0, with three unpaired electrons and 95% of the atoms' spin on one V, it has 4 Se at 2.54 Å, where Zn had 4 Se at 2.44 Å.", "HSE06 often makes so wide a gap too narrow, by a few tenths of an eV or, in the widest, by over 2 eV, so levels may lie further from one edge or both than is given, and one just inside the true gap may be missed."]}, "run_times": {"this_property": ["Our DFT code, r²SCAN single point (10 atoms, 49 k-points): 9 s on 4 vCPUs (AMD EPYC).", "Our DFT code, HSE06 single point (10 atoms, 49 k-points): 25 s on 16 vCPUs (AMD EPYC).", "Our DFT code, r²SCAN single point with band energies (10 atoms, 100 k-points, bands at 4 k-points): 13 s on 4 vCPUs (AMD EPYC).", "Our DFT code, r²SCAN DFPT Γ-point phonons, permittivity and Born charges with their ground state (10 atoms, 100 k-points, further k-points of its own for the field's response): 76 s on 16 vCPUs (AMD EPYC).", "pydefect, finite-size charge corrections, 44 runs: 2 to 5 s each on 4 vCPUs, summing to 1.9 min.", "Its runs, timed or not, include those on the perfect crystal, and the semilocal search for the defect's structures."]}}